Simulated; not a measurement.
{"series": "Wet etching of Si(SiH₃)(NH₂)(OH)–H, with 3 further water molecules", "what_changes": "the etchant", "about": "These values are gathered from the members' own records, and the series may have further members that aren't given here. A pair of members is compared in the methods that have both. The methods disagree on it if two put it in opposite orders, each by more than any stated margin, and it's otherwise too close to tell if one is within that margin. Signs are counted likewise. A percentage is null where the mean size is within the margin. Agreement between methods doesn't show that they're right.", "quantities": [{"quantity": "the free-energy barrier at 25 °C, in kJ/mol, as the largest rise from the separate reactants, their complex or an intermediate", "methods_and_checks": ["Each cluster is a free molecule, whose name gives the bond that breaks after a dash, or as atoms 1 and 2 of its SMILES, and one step's rate isn't a film's etch rate. The functionals' values are def2-TZVPD single points by PySCF 2.15.1, in SMD water unless another continuum is named, on B3LYP-D4's structures, which a learned potential proposed, and with B3LYP-D4's vibrations. Any CCSD(T) is Psi4 1.11's DLPNO, with MP2's correction to the basis limit and ωB97M-V's solvation. The separate reactants are the cluster alone, and the etchant with its waters, each at 1 mol/L but for water, which is pure. Every method's barrier is along the path whose top is the lowest found by ωB97M-V, though it may start from a minimum beside that path, and every method's highest free energy is on that same path, which needn't be the lowest by the other methods. These calculations missed their check against measurements. ωB97M-V's barriers are 13 kJ/mol (17%) off on average for molecules in water, and order 49 of 53 clearly different pairs rightly, but its differences are about as far off as the measured ones are large. Against films' etch rates it's 27 kJ/mol (30%) off for Si, Ge and their compounds, and 44 (54%) too low for metals' oxides. It orders only 24 of 35 clear pairs of films rightly, and wrongly makes nitride faster than silica in dilute HF, and Ge slower than Si in H₂O₂.", {"for": ["OH⁻"], "about": "Water's own path also runs in such a bath, so a barrier above water's doesn't mean that this etchant slows the step."}, {"for": ["H₂O₂, as an oxidant", "HO₂⁻, as an oxidant", "peracetic acid, as an oxidant"], "about": "In our oxidations by peroxides, ωB97M-V is on average 14 kJ/mol (about 12% of the barrier) above CCSD(T) at 100 highest saddles whose O–O is over 1.7 Å, by up to 49, but on average level with it at 292 shorter ones. So a barrier with a long O–O is probably too high, and its choice between two mechanisms with unlike O–O lengths is unreliable."}, {"for": ["H₂O₂, as an oxidant", "HO₂⁻, as an oxidant", "peracetic acid, as an oxidant"], "about": "The products' complex is the lowest oxidised form that was found, which may lie further steps beyond the last saddle."}]}, {"quantity": "the path's highest free energy above the separate reactants at 25 °C, in kJ/mol", "methods_and_checks": ["Each cluster is a free molecule, whose name gives the bond that breaks after a dash, or as atoms 1 and 2 of its SMILES, and one step's rate isn't a film's etch rate. The functionals' values are def2-TZVPD single points by PySCF 2.15.1, in SMD water unless another continuum is named, on B3LYP-D4's structures, which a learned potential proposed, and with B3LYP-D4's vibrations. Any CCSD(T) is Psi4 1.11's DLPNO, with MP2's correction to the basis limit and ωB97M-V's solvation. The separate reactants are the cluster alone, and the etchant with its waters, each at 1 mol/L but for water, which is pure. Every method's barrier is along the path whose top is the lowest found by ωB97M-V, though it may start from a minimum beside that path, and every method's highest free energy is on that same path, which needn't be the lowest by the other methods. These calculations missed their check against measurements. ωB97M-V's barriers are 13 kJ/mol (17%) off on average for molecules in water, and order 49 of 53 clearly different pairs rightly, but its differences are about as far off as the measured ones are large. Against films' etch rates it's 27 kJ/mol (30%) off for Si, Ge and their compounds, and 44 (54%) too low for metals' oxides. It orders only 24 of 35 clear pairs of films rightly, and wrongly makes nitride faster than silica in dilute HF, and Ge slower than Si in H₂O₂.", {"for": ["OH⁻"], "about": "Water's own path also runs in such a bath, so a barrier above water's doesn't mean that this etchant slows the step."}, {"for": ["H₂O₂, as an oxidant", "HO₂⁻, as an oxidant", "peracetic acid, as an oxidant"], "about": "In our oxidations by peroxides, ωB97M-V is on average 14 kJ/mol (about 12% of the barrier) above CCSD(T) at 100 highest saddles whose O–O is over 1.7 Å, by up to 49, but on average level with it at 292 shorter ones. So a barrier with a long O–O is probably too high, and its choice between two mechanisms with unlike O–O lengths is unreliable."}, {"for": ["H₂O₂, as an oxidant", "HO₂⁻, as an oxidant", "peracetic acid, as an oxidant"], "about": "The products' complex is the lowest oxidised form that was found, which may lie further steps beyond the last saddle."}], "members": [{"member": "water", "ωB97M-V": 81.4, "PBE0-D3(BJ)": 68.9, "r²SCAN-D4": 53.0, "LC-ωPBE-D3(BJ)": 77.3, "CCSD(T)": 92.1, "ωB97M-V in C-PCM": 84.4}, {"member": "OH⁻", "ωB97M-V": 39.7, "PBE0-D3(BJ)": 42.4, "r²SCAN-D4": 35.5, "LC-ωPBE-D3(BJ)": 46.7, "CCSD(T)": 46.7, "ωB97M-V in C-PCM": 37.7}, {"member": "HF", "ωB97M-V": 56.8, "PBE0-D3(BJ)": 53.2, "r²SCAN-D4": 43.6, "LC-ωPBE-D3(BJ)": 57.7, "CCSD(T)": 70.5, "ωB97M-V in C-PCM": 65.3}, {"member": "F⁻", "ωB97M-V": 68.7, "PBE0-D3(BJ)": 70.6, "r²SCAN-D4": 67.6, "LC-ωPBE-D3(BJ)": 74.7, "CCSD(T)": 79.8, "ωB97M-V in C-PCM": 67.2}, {"member": "HF₂⁻", "ωB97M-V": 58.0, "PBE0-D3(BJ)": 62.9, "r²SCAN-D4": 51.9, "LC-ωPBE-D3(BJ)": 63.5, "CCSD(T)": 70.1, "ωB97M-V in C-PCM": 53.7}, {"member": "H₂O₂, as an oxidant", "ωB97M-V": 76.7, "PBE0-D3(BJ)": 54.1, "r²SCAN-D4": 41.6, "LC-ωPBE-D3(BJ)": 97.5, "CCSD(T)": 76.5, "ωB97M-V in C-PCM": 76.7}, {"member": "HO₂⁻, as an oxidant", "ωB97M-V": 64.4, "PBE0-D3(BJ)": 47.7, "r²SCAN-D4": 29.3, "LC-ωPBE-D3(BJ)": 89.5, "CCSD(T)": 51.1, "ωB97M-V in C-PCM": 56.2}, {"member": "peracetic acid, as an oxidant", "ωB97M-V": 46.7, "PBE0-D3(BJ)": 34.7, "r²SCAN-D4": 28.2, "LC-ωPBE-D3(BJ)": 62.4, "ωB97M-V in C-PCM": 51.4}], "agreement": {"margin": 4.0, "all methods": {"on_each_member's_sign": {"agree": 8, "disagree": 0}, "on_each_pair's_order": {"agree": 11, "disagree": 12, "too_close_to_tell": 5}}, "PBE0-D3(BJ) against ωB97M-V": {"on_each_member's_sign": {"agree": 8, "disagree": 0}, "on_each_pair's_order": {"agree": 20, "disagree": 5, "too_close_to_tell": 3}, "mean_difference": -7.24, "mean_absolute_difference_as_percent_of_the_mean_size": 15.6, "mean_absolute_difference_in_changes_between_members_as_percent_of_their_mean_size": 70.5}, "r²SCAN-D4 against ωB97M-V": {"on_each_member's_sign": {"agree": 8, "disagree": 0}, "on_each_pair's_order": {"agree": 17, "disagree": 7, "too_close_to_tell": 4}, "mean_difference": -17.7, "mean_absolute_difference_as_percent_of_the_mean_size": 28.8, "mean_absolute_difference_in_changes_between_members_as_percent_of_their_mean_size": 96.0}, "LC-ωPBE-D3(BJ) against ωB97M-V": {"on_each_member's_sign": {"agree": 8, "disagree": 0}, "on_each_pair's_order": {"agree": 21, "disagree": 4, "too_close_to_tell": 3}, "mean_difference": 9.61, "mean_absolute_difference_as_percent_of_the_mean_size": 17.3, "mean_absolute_difference_in_changes_between_members_as_percent_of_their_mean_size": 69.3}, "ωB97M-V in C-PCM against ωB97M-V": {"on_each_member's_sign": {"agree": 8, "disagree": 0}, "on_each_pair's_order": {"agree": 23, "disagree": 1, "too_close_to_tell": 4}, "mean_difference": 0.025, "mean_absolute_difference_as_percent_of_the_mean_size": 6.5, "mean_absolute_difference_in_changes_between_members_as_percent_of_their_mean_size": 36.9}, "CCSD(T) against ωB97M-V": {"on_each_member's_sign": {"agree": 7, "disagree": 0}, "on_each_pair's_order": {"agree": 17, "disagree": 2, "too_close_to_tell": 2}, "mean_difference": 5.87, "mean_absolute_difference_as_percent_of_the_mean_size": 15.3, "mean_absolute_difference_in_changes_between_members_as_percent_of_their_mean_size": 62.5}}}, {"quantity": "the free energy of the whole reaction with the neutral reagent, between separate molecules with no explicit water at 25 °C, in kJ/mol", "methods_and_checks": ["Each cluster is a free molecule, whose name gives the bond that breaks after a dash, or as atoms 1 and 2 of its SMILES, and one step's rate isn't a film's etch rate. The functionals' values are def2-TZVPD single points by PySCF 2.15.1, in SMD water unless another continuum is named, on B3LYP-D4's structures, which a learned potential proposed, and with B3LYP-D4's vibrations. Any CCSD(T) is Psi4 1.11's DLPNO, with MP2's correction to the basis limit and ωB97M-V's solvation. The separate reactants are the cluster alone, and the etchant with its waters, each at 1 mol/L but for water, which is pure.", "Against eight measured equilibria, ωB97M-V's net reactions are 28 kJ/mol (109%) too favourable for the four in which HF replaces a borate's OH, and 6 (47%) off on average for the rest.", {"for": ["HF"], "about": "Against the NBS tables (Wagman et al., J. Phys. Chem. Ref. Data 11, Suppl. 2, 1982), ωB97M-V in SMD hydrates a lone HF 14 kJ/mol (43%) too weakly, and a water 4 kJ/mol (16%) too strongly, which by itself makes the side with HF too high."}], "members": [{"member": "water", "ωB97M-V": -86.3, "PBE0-D3(BJ)": -78.9, "r²SCAN-D4": -93.0, "LC-ωPBE-D3(BJ)": -81.5, "CCSD(T)": -85.0, "ωB97M-V in C-PCM": -93.8}, {"member": "HF", "ωB97M-V": -125.7, "PBE0-D3(BJ)": -115.9, "r²SCAN-D4": -132.7, "LC-ωPBE-D3(BJ)": -120.7, "CCSD(T)": -123.8, "ωB97M-V in C-PCM": -130.3}, {"member": "H₂O₂, as an oxidant", "ωB97M-V": -443.8, "PBE0-D3(BJ)": -437.2, "r²SCAN-D4": -442.2, "LC-ωPBE-D3(BJ)": -443.6, "CCSD(T)": -455.3, "ωB97M-V in C-PCM": -441.4}, {"member": "peracetic acid, as an oxidant", "ωB97M-V": -447.1, "PBE0-D3(BJ)": -438.2, "r²SCAN-D4": -436.1, "LC-ωPBE-D3(BJ)": -447.9, "CCSD(T)": -455.9, "ωB97M-V in C-PCM": -442.8}], "agreement": {"margin": 4.0, "all methods": {"on_each_member's_sign": {"agree": 4, "disagree": 0}, "on_each_pair's_order": {"agree": 5, "disagree": 1}}, "PBE0-D3(BJ) against ωB97M-V": {"on_each_member's_sign": {"agree": 4, "disagree": 0}, "on_each_pair's_order": {"agree": 5, "disagree": 0, "too_close_to_tell": 1}, "mean_difference": 8.18, "mean_absolute_difference_as_percent_of_the_mean_size": 3.0, "mean_absolute_difference_in_changes_between_members_as_percent_of_their_mean_size": 0.8}, "r²SCAN-D4 against ωB97M-V": {"on_each_member's_sign": {"agree": 4, "disagree": 0}, "on_each_pair's_order": {"agree": 5, "disagree": 0, "too_close_to_tell": 1}, "mean_difference": -0.275, "mean_absolute_difference_as_percent_of_the_mean_size": 2.4, "mean_absolute_difference_in_changes_between_members_as_percent_of_their_mean_size": 4.4}, "LC-ωPBE-D3(BJ) against ωB97M-V": {"on_each_member's_sign": {"agree": 4, "disagree": 0}, "on_each_pair's_order": {"agree": 5, "disagree": 0, "too_close_to_tell": 1}, "mean_difference": 2.3, "mean_absolute_difference_as_percent_of_the_mean_size": 1.0, "mean_absolute_difference_in_changes_between_members_as_percent_of_their_mean_size": 1.6}, "CCSD(T) against ωB97M-V": {"on_each_member's_sign": {"agree": 4, "disagree": 0}, "on_each_pair's_order": {"agree": 5, "disagree": 0, "too_close_to_tell": 1}, "mean_difference": -4.27, "mean_absolute_difference_as_percent_of_the_mean_size": 2.1, "mean_absolute_difference_in_changes_between_members_as_percent_of_their_mean_size": 3.6}, "ωB97M-V in C-PCM against ωB97M-V": {"on_each_member's_sign": {"agree": 4, "disagree": 0}, "on_each_pair's_order": {"agree": 5, "disagree": 0, "too_close_to_tell": 1}, "mean_difference": -1.35, "mean_absolute_difference_as_percent_of_the_mean_size": 1.7, "mean_absolute_difference_in_changes_between_members_as_percent_of_their_mean_size": 3.0}}}]}